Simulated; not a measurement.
{"formula": "Ba2AuAl", "space_group": "R3m", "property": "magnetic ground state among collinear orders", "method": {"name": "r²SCAN+rVV10", "program": "dft", "known_error": "On metals with no moment on V to Ni or in an f shell in our tests, it told rightly whether a magnet has a net moment or is an antiferromagnet in 4 of 7, gave moments to 7 of 18 that have no magnetic order, and made weak magnets' moments several times too large. Its competing phases and elements may have used any of our builds. Put on one zero, their energies agreed within 0.13 meV per atom in nine of ten, but about one magnetic run in fifty ended in another state."}, "notes": ["The moments are spins alone, and a site's is that within a sphere whose radius is about 0.4 of its atom's shortest bond.", "A label such as Ba1 counts that element's sites, in the structure's order.", "The values with spin–orbit coupling rest on a further run, with no atom moved and the spins started along c. All the others leave it out.", "The polarisation is averaged over about 0.1 eV."], "caution": "Some of these results are doubtful; see the notes after them.", "structure": {"cell": {"a": 4.592, "c": 26.294}, "sites": [["Ba", "3a", 0, 0, 0], ["Ba", "3a", 0, 0, 0.1687], ["Au", "3a", 0, 0, 0.4176], ["Al", "3a", 0, 0, 0.7513]], "relaxed_in": "r²SCAN+rVV10", "starting_structure": "a calculated one from the Alexandria database"}, "values": {"magnetic_order": "ferromagnetic", "kind_of_order_is_decided_in_this_method": false, "net_moment_μB_per_formula_unit": 0.63, "magnetisation_T": 0.046, "site_moments_μB": {"Ba1": 0.04, "Ba2": 0.04, "Au": 0.03, "Al": 0.06}, "spin_polarisation_at_fermi_level_percent": 27, "with_spin_orbit": {"net_spin_moment_μB_per_formula_unit": 0.65}, "without_it_on_the_same_k_points": {"net_spin_moment_μB_per_formula_unit": 0.63}, "list_of_orders": [{"order": "parallel spins", "energy_meV_per_magnetic_atom": 0}, {"order": "no moments", "energy_meV_per_magnetic_atom": 7.6}]}, "ground_state": {"method": "r²SCAN+rVV10", "program": "dft", "energy_above_hull_meV_per_atom": 53}, "notes_on_the_results": {"notes": ["By their coarse meshes of k-points, the list's energies can be several meV off.", "The magnetic order is undecided, since no order with opposed spins was tried. The values are for parallel spins. DFT often gives a metal weak moments that the real one lacks, so this one's may not be real.", "This is the lowest state found from two collinear starts. The list's distances and energies, per Ba or Al atom, are from rougher runs with fewer k-points, on the structure relaxed from parallel spins. With the two compared states relaxed and with the full k-points, the best other state lies 7.8 meV per Ba or Al atom higher. Most of the moment lies outside the spheres of the atoms that count as magnetic, so these energies aren't couplings between those atoms' spins."]}}